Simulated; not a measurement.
{"title": "Co-reactant's ligand exchange, on amorphous InGaZnO₄ with 6.9 OH per nm²: first MoO₂Cl₂ binds at O–H and loses Cl as HCl; and in this step H₂O replaces the grafted group's Cl with OH, releasing HCl", "sort": "co-reactant's ligand exchange", "process": "Steps of this sort occur in a co-reactant's half-cycle of atomic layer deposition. These molecules and this surface are one of many combinations that were calculated for comparison, and need not be a working process.", "equation": "O–MoO₂Cl* + H₂O → O–MoO₂(OH)* + HCl", "notation": "A star marks what is bound to the surface. The atoms before a grafted atom count the surface's hydrogens that its ligands have taken, and it may be bonded to more.", "surface": "amorphous InGaZnO₄ with 6.9 OH per nm², carrying the product of O–H* + MoO₂Cl₂ → O–MoO₂Cl* + HCl. Its Mo atom is bonded to one O and one OH of the face's own", "molecules": ["MoO₂Cl₂, dichlorodioxomolybdenum", "H₂O, water", "HCl, hydrogen chloride"], "series": [{"series": "on several surfaces: first MoO₂Cl₂ binds at X–H and loses Cl as HCl; and in this step H₂O replaces the grafted group's Cl with OH, releasing HCl", "what_changes": "the surface", "here": "amorphous InGaZnO₄ with 6.9 OH per nm²"}, {"series": "on amorphous InGaZnO₄ with 6.9 OH per nm²: first a precursor of Mo binds at O–H and loses Cl as HCl; and in this step H₂O replaces the grafted group's Cl with OH, releasing HCl", "what_changes": "the rest of the precursor", "here": "MoO₂Cl₂"}], "method": {"slab": "The slab was cut from a glass that the learned potential PET-MAD-S 1.6 quenched from the melt, and that r²SCAN+rVV10 relaxed to zero stress. Its lower part is held, and carries three split water molecules. That potential placed the water, and annealed the slab, and r²SCAN+rVV10 then chose among several forms. This is one patch of 1.2 nm² of one glass, whose sites differ from each other and from other patches'. For this record DFT relaxed all but the 49 held atoms of the slab's 108 (Ga₁₂In₁₂MoZn₁₂H₁₃O₅₇Cl), in a periodic cell of 10.83 by 10.76 Å at 88° (1.16 nm²) that is 27.5 Å high.", "dft": "Plane-wave PAW DFT in our DFT code, with a cutoff of 540 eV (around which the plane waves fade out), the Γ point alone, Gaussian smearing of 0.01 eV and a dipole correction. Each gas is one molecule in a box, at the same cutoff. Structures were converged on r²SCAN+rVV10's own forces, to 0.03 eV/Å unless a doubt says otherwise, by our optimiser, in which a learned potential only chooses the next point. Each energy is then a single point with a search for lower electronic states, magnetic ones included. The values in HSE06-D3(BJ), rev-vdW-DF2, RPBE and ωB97M-V are such single points on r²SCAN+rVV10's structures, and not those methods' own minima or saddles. RPBE has no dispersion term, so can put a state that dispersion binds, as it does a large adsorbed molecule, far too high.", "search": "Paths were searched with the potential PET-MAD (PET-MAD-S 1.6, learned from r²SCAN without spin), with D3(BJ) added. From 3 choices of reacting atoms it relaxed 203 poses with the bonds half made, tried to climb from 34 of them to saddles, and drove the bonds from 20 other starts, and found 16 paths, repeats included. The choices were of these sorts: at the grafted Mo, with the molecule's hydrogen going straight to the Cl; at the grafted Mo, with the molecule's proton passed on by an OH bonded to two Zn; at the grafted Mo, with the molecule's proton passed on by an OH bonded to one Ga and one Mo. A second learned potential made 145 further searches for saddles and relaxed 200 poses of the adsorbed gas. The path that is given began as the second potential's proposal. 3 of the lowest paths were then tried in DFT. The record gives one that runs downhill from the gas if there is one, and otherwise the lowest, preferring those without side reactions. A lower path, or another reaction altogether, may exist. Any barrier between the gas and the path's start wasn't searched for in DFT.", "zero_point_terms": "They are harmonic, from the vibrations of 10 atoms at and around the reacting bonds, with all the others held. Each is for r²SCAN+rVV10's own states, and needn't suit a method whose value is between others.", "warnings": "The optimiser's points go through the program's interface for dynamics, which can warn of a trajectory's energy whenever the search jumps to an unrelated structure. A real change of electronic state at a given structure shows against its single point, and is then listed as a doubt."}, "known_errors": ["This sort of step missed our check against measurements. Against 4 measured apparent activation energies, of silanes with silica's OH and of water with Al–CH₃, with zero-point terms added, r²SCAN+rVV10 was off by 0.27 eV on average (31% of their mean size), and too low in 2. On the same structures the error was 0.26 eV (30%) in HSE06-D3(BJ), 0.28 eV (33%) in rev-vdW-DF2, 0.48 eV (56%) in RPBE. Of 5 differences over 0.3 eV between those cases, r²SCAN+rVV10 had the right sign in 3, and was off by 0.45 eV (55%) on average. One reference was measured in supercritical CO₂, and one is our slope through two measured rates. No barrier of a metal precursor, or on a nitride, was checked. As a rough test of energies, one molecule's ligand exchanges in r²SCAN+rVV10 released this share of a whole cycle's measured heat, which includes the film's condensation: 72% for Al₂O₃.", "In 97 random steps of this kind, searched with one potential, a second search with twice the tries found a path more than 0.1 eV lower, or one with no barrier, in 16, where barriers averaged 0.9 eV. Three slower ones hadn't ended, and neither search can find a mechanism that wasn't among its routes.", "On our structures, mostly of non-metals, VASP's single points repeated 133 of r²SCAN+rVV10's barriers to 0.008 eV on average (1% of their mean size), and 159 reaction energies to 0.012 eV (1%). A finer k-mesh moved such values by under 0.01 eV on average (under 1%), and by 0.17 eV at most.", "Energies are electronic ones, extrapolated to no smearing, with no zero-point, thermal or entropy terms and no spin–orbit coupling. They hold for this slab and coverage, and the slab's size wasn't varied for this case."], "doubts": ["Some of these results are doubtful; see the notes after them."], "reacting_bonds": {"site_and_mechanism": "at the grafted Mo, with the molecule's hydrogen going straight to the Cl", "bonds_to_form": ["H110–Cl108", "Mo105–O109"], "bonds_to_break": ["O109–H110"], "bonds_free_to_break_or_stay": ["Mo105–Cl108"]}, "outcome": "No saddle was found. The atoms were dragged into the product's bonding, and fell out of it when they were let go. So as far as it was followed, the step needs only the rise to the products apart. The rest of the way to the gas wasn't calculated.", "values": [{"quantity": "rise with no saddle", "definition": "The energy of the products apart less that of the adsorbed complex. r²SCAN+rVV10 found no saddle on the way. The other methods didn't test for one.", "eV": {"r²SCAN+rVV10": 1.52, "HSE06-D3(BJ)": 1.53, "rev-vdW-DF2": 1.29, "RPBE": 0.83, "ωB97M-V": 1.45}, "agreement": "The slab's 4 methods with dispersion span 0.24 eV, or 16% of r²SCAN+rVV10's value.", "zero_point_term_to_add_eV": {"r²SCAN+rVV10": -0.15}}, {"quantity": "adsorption energy", "definition": "The energy of the adsorbed complex less that of the reactants apart. It's negative where the gas binds, before it reacts. Only places near the reacting sites were searched.", "eV": {"r²SCAN+rVV10": -1.18, "HSE06-D3(BJ)": -1.1, "rev-vdW-DF2": -0.98, "RPBE": -0.47, "ωB97M-V": -1.11}, "agreement": "The slab's 4 methods with dispersion agree on the sign, and span 0.20 eV, or 17% of r²SCAN+rVV10's value. RPBE, without dispersion, has the same sign as r²SCAN+rVV10.", "zero_point_term_to_add_eV": {"r²SCAN+rVV10": 0.09}}, {"quantity": "reaction energy", "definition": "The energy of the products apart less that of the reactants apart. It's negative where the step releases energy. The surface after was relaxed from this path's end, and may not be in its lowest form.", "eV": {"r²SCAN+rVV10": 0.34, "HSE06-D3(BJ)": 0.43, "rev-vdW-DF2": 0.31, "RPBE": 0.36, "ωB97M-V": 0.34}, "agreement": "The slab's 4 methods with dispersion agree on the sign, and span 0.12 eV, or 35% of r²SCAN+rVV10's value. RPBE, without dispersion, has the same sign as r²SCAN+rVV10.", "zero_point_term_to_add_eV": {"r²SCAN+rVV10": -0.05}}, {"quantity": "reaction energy to the lowest product found", "definition": "The same equation's energy, to the lowest product of a separate search over sites and conformers, which a learned potential proposed and DFT relaxed. No path to that product was calculated. This case's series take this value. Its route or site, before it relaxed: at the grafted Mo, with the molecule's proton passed on by an OH bonded to two Zn. In it O61 is bonded to H110, Zn75 and Zn60; Mo105 is bonded to O106, O107, O66 and O109; O109 is bonded to H111 and Mo105; H110 is bonded to O61.", "eV": {"r²SCAN+rVV10": 0.22, "HSE06-D3(BJ)": 0.26, "rev-vdW-DF2": 0.12, "RPBE": 0.01, "ωB97M-V": 0.32}, "agreement": "The slab's 4 methods with dispersion agree on the sign, and span 0.20 eV, or 91% of r²SCAN+rVV10's value."}], "states": {"about": "All of these are r²SCAN+rVV10's, unless a key names another method. An atom's number is its place in the cell, and a bonded neighbour is any atom within about 1.3 times the sum of the covalent radii, which at a saddle can be a mere contact. Energies count from the surface before the step, with any arriving gas far away. Stiff vibrations are the harmonic ones above 1300 cm⁻¹, of the atoms around the reacting bonds alone. A slab's gap and edges are those of the whole thin slab at its k-points, surface states and underside included, so they aren't the material's own. Where a molecule has no bound empty level, its LUMO is a state of its box. The dipole is the whole cell's, and is positive where its positive end is on top.", "in_order": [{"state": "the surface before the step", "is": "a minimum", "lengths_Å": {"Mo105–Cl108": 2.34}, "stiff_vibrations_per_cm": [3841], "bonded_neighbours_Å": {"Mo105": "O107 1.70, O106 1.71, O66 1.83, O97 2.39, Cl108 2.34", "Cl108": "Mo105 2.34"}, "bader_charges_e": {"Mo105": 2.63, "Cl108": -0.57}, "gap_eV": {"r²SCAN+rVV10": 1.99, "HSE06-D3(BJ)": 3.14}, "band_edges_from_the_vacuum_eV": {"r²SCAN+rVV10": {"highest_filled": -6.12, "lowest_empty": -4.13}, "HSE06-D3(BJ)": {"highest_filled": -6.93, "lowest_empty": -3.79}}, "dipole_e_Å": -0.44}, {"state": "the arriving gas", "is": "a molecule of H₂O", "lengths_Å": {"O109–H110": 0.96}, "stiff_vibrations_per_cm": [1642, 3811, 3913], "bonded_neighbours_Å": {"O109": "H110 0.96, H111 0.96", "H110": "O109 0.96"}, "bader_charges_e": {"O109": -1.13, "H110": 0.57}, "homo_lumo_gap_eV": {"r²SCAN+rVV10": 7.22, "HSE06-D3(BJ)": 7.97}}, {"state": "the adsorbed complex", "is": "a minimum off the path, the lowest that was found with the gas whole, which may lie at another site", "energy_eV": -1.18, "lengths_Å": {"O109–H110": 1.04, "O109–Zn73": 2.02, "H110–O99": 1.49}, "stiff_vibrations_per_cm": [1650, 2359, 3737, 3837], "bonded_neighbours_Å": {"Zn73": "O69 1.87, O80 1.99, O94 2.00, O109 2.02", "O99": "H100 0.96, In63 2.09", "O109": "H111 0.97, H110 1.04, Zn73 2.02", "H110": "O109 1.04"}, "bader_charges_e": {"Zn73": 1.35, "O99": -1.24, "O109": -1.25, "H110": 0.66, "sum over the atoms from the gas": 0.01}, "gap_eV": {"r²SCAN+rVV10": 2.24, "HSE06-D3(BJ)": 3.36}, "dipole_e_Å": -0.16, "other_bonds_since_the_reactants": "Ga58–O67 and Zn73–O109 formed, and O67–Zn73 parted"}, {"state": "the path's start", "is": "a minimum", "energy_eV": -0.33, "lengths_Å": {"H110–Cl108": 1.77, "Mo105–O109": 2.1, "O109–H110": 1.05, "Mo105–Cl108": 4.27}}, {"state": "the path's end", "is": "no minimum, but the point to which the atoms were dragged", "energy_eV": 0.23, "lengths_Å": {"H110–Cl108": 1.28, "Mo105–O109": 1.95, "O109–H110": 2.72, "Mo105–Cl108": 5.51}}, {"state": "the surface after the step", "is": "a minimum", "lengths_Å": {"Mo105–O109": 1.94}, "stiff_vibrations_per_cm": [3804, 3851], "bonded_neighbours_Å": {"Mo105": "O107 1.71, O106 1.72, O66 1.84, O109 1.94, O97 2.34", "O109": "H111 0.96, Mo105 1.94"}, "bader_charges_e": {"Mo105": 2.73, "O109": -1.15}, "gap_eV": {"r²SCAN+rVV10": 2.02, "HSE06-D3(BJ)": 3.17}, "band_edges_from_the_vacuum_eV": {"r²SCAN+rVV10": {"highest_filled": -5.81, "lowest_empty": -3.79}, "HSE06-D3(BJ)": {"highest_filled": -6.62, "lowest_empty": -3.45}}, "dipole_e_Å": -0.22}, {"state": "the leaving gas", "is": "a molecule of HCl", "lengths_Å": {"H110–Cl108": 1.28}, "stiff_vibrations_per_cm": [2973], "bonded_neighbours_Å": {"Cl108": "H110 1.28", "H110": "Cl108 1.28"}, "bader_charges_e": {"Cl108": -0.29, "H110": 0.29}, "homo_lumo_gap_eV": {"r²SCAN+rVV10": 7.77, "HSE06-D3(BJ)": 8.29}}]}, "structures": {"about": "Positions in Å of the reacting groups and the atoms that hold them, with the vacuum along +z. The slab is periodic in its plane, so two bonded atoms may be printed a cell apart. The minima and saddles are r²SCAN+rVV10's.", "the path's start": "O66 7.12 6.06 17.52; O97 6.01 8.62 17.08; Mo105 5.37 6.54 17.35; O106 4.53 5.23 18.07; O107 4.93 6.44 15.72; Cl108 4.12 10.46 18.53; O109 4.23 7.66 18.72; H110 4.10 8.70 18.75; H111 3.53 7.19 19.18", "the surface after the step": "O66 7.05 6.24 17.54; O97 5.94 8.77 16.95; Mo105 5.25 6.57 17.35; O106 4.54 5.13 17.95; O107 4.82 6.60 15.70; O109 4.19 7.76 18.45; H111 3.58 7.28 19.02"}, "notes_on_the_results": {"doubts": ["The path starts where Mo105–Cl108 parted already. No path up to there was converged, so a higher saddle may come first.", "In the adsorbed complex, from which the rise with no saddle counts, the gas is bonded to Zn73 and not to the reacting site. It binds there by 1.18 eV in r²SCAN+rVV10, so much of that value may be its release, and not the reaction's own barrier."]}, "run_times": ["search for the lowest product with the learned potential PET-MAD and D3(BJ), 2 runs (110 to 111 atoms): 362 to 740 s each on 16 vCPUs (AMD EPYC).", "first guesses at the step's saddles with the learned potential PET-MAD and D3(BJ), 2 runs (110 to 111 atoms): 417 to 550 s each on 16 vCPUs (AMD EPYC).", "relaxations with a learned potential, and not DFT, 3 runs (108 to 111 atoms): 25 to 46 s each on one shared H100.", "checks of the proposed structures with the learned potential PET-MAD and D3(BJ), 3 runs (110 to 111 atoms): 43 to 310 s each on 8 vCPUs (AMD EPYC, Intel Xeon).", "r²SCAN+rVV10 relaxation in our DFT code, with the learned potential PET-MAD choosing the steps, 15 runs (105 to 111 atoms): 37 to 146 s each on 16 vCPUs (AMD EPYC, Intel Xeon).", "r²SCAN+rVV10 single point in our DFT code, with a search for lower electronic states, 17 runs (105 to 111 atoms): 65 to 179 s each on 16 vCPUs (AMD EPYC, Intel Xeon).", "r²SCAN+rVV10 relaxation of a molecule in our DFT code, with the learned potential PET-MAD choosing the steps, 3 runs (2 to 5 atoms): 12 to 42 s each on 8 vCPUs (AMD EPYC, Intel Xeon).", "r²SCAN+rVV10 single point of a molecule in our DFT code, with a search for lower electronic states, 3 runs (2 to 5 atoms): 15 to 48 s each on 8 vCPUs (AMD EPYC, Intel Xeon).", "search for the step's paths with the learned potential PET-MAD and D3(BJ) (111 atoms): 2,883 s on 16 vCPUs (Intel Xeon).", "searches for saddles and their ends with a learned potential, and not DFT, 3 runs (111 atoms): 26 to 479 s each on one shared H100.", "turning groups about their bonds, with no energies: 3 s on 4 vCPUs (AMD EPYC).", "r²SCAN+rVV10 search for saddles and their ends in our DFT code, with the learned potential PET-MAD choosing the steps (111 atoms): 1,252 s on 16 vCPUs (AMD EPYC).", "rev-vdW-DF2 single point in our DFT code, with a search for lower electronic states, 2 runs (108 to 109 atoms): 46 to 85 s each on 16 vCPUs (AMD EPYC, Intel Xeon).", "RPBE single point in our DFT code, with a search for lower electronic states, 2 runs (108 to 109 atoms): 34 to 91 s each on 16 vCPUs (AMD EPYC, Intel Xeon).", "HSE06-D3(BJ) single point in our DFT code, with a search for lower electronic states, 2 runs (108 to 109 atoms): 234 to 382 s each on 16 vCPUs (Intel Xeon).", "ωB97M-V single point in our DFT code, with a search for lower electronic states, 2 runs (108 to 109 atoms): 547 to 763 s each on 16 vCPUs (AMD EPYC, Intel Xeon).", "rev-vdW-DF2 single point of a molecule in our DFT code, with a search for lower electronic states, 2 runs (2 to 3 atoms): 11 to 35 s each on 8 vCPUs (AMD EPYC, Intel Xeon).", "RPBE single point of a molecule in our DFT code, with a search for lower electronic states, 2 runs (2 to 3 atoms): 6 to 23 s each on 8 vCPUs (AMD EPYC, Intel Xeon).", "HSE06-D3(BJ) single point of a molecule in our DFT code, with a search for lower electronic states, 2 runs (2 to 3 atoms): 12 to 32 s each on 8 vCPUs (AMD EPYC, Intel Xeon).", "ωB97M-V single point of a molecule in our DFT code, with a search for lower electronic states, 2 runs (2 to 3 atoms): 34 to 50 s each on 8 vCPUs (AMD EPYC, Intel Xeon).", "rev-vdW-DF2 single points on 2 structures in our DFT code, with a search for lower electronic states (111 atoms): 114 s on 16 vCPUs (Intel Xeon).", "RPBE single points on 2 structures in our DFT code, with a search for lower electronic states (111 atoms): 164 s on 16 vCPUs (Intel Xeon).", "HSE06-D3(BJ) single points on 2 structures in our DFT code, with a search for lower electronic states (111 atoms): 325 s on 16 vCPUs (AMD EPYC 9R45).", "ωB97M-V single points on 2 structures in our DFT code, with a search for lower electronic states (111 atoms): 1,338 s on 16 vCPUs (AMD EPYC).", "r²SCAN+rVV10 force constants by finite differences in our DFT code, 3 runs (108 to 111 atoms): 658 to 1,106 s each on 16 vCPUs (Intel Xeon).", "r²SCAN+rVV10 force constants by finite differences in our DFT code, 2 runs (2 to 3 atoms): 35 to 37 s each on 8 vCPUs (AMD EPYC, Intel Xeon)."]}